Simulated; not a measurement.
{"formula": "Ti3Nb3Sb2", "space_group": "R32", "property": "Bader charges", "method": {"name": "r²SCAN, with Bader's analysis of the density", "program": "our DFT code", "known_error": "In our tests on over 100 crystals, our DFT code's and VASP's mean charges of an element differed by 0.01 e in the median, and by about 0.3 e at most, in perchlorates, where our DFT code's match a calculation with all the electrons."}, "notes": ["A Bader charge is not an oxidation state: in a salt it's usually smaller, and in an alloy it also counts how the atoms share the space.", "Our own script averages the atoms' charges, and gives any maximum of the density on a bond between two like atoms of a non-metal or metalloid to those atoms.", "Electrons between the atoms, as in an electride, count as an atom's unless the density has a maximum there.", "The values leave out spin–orbit coupling."], "structure": {"cell": {"a": 7.434, "c": 9.021}, "sites": [["Ti", "9d", 0.7401, 0, 0], ["Nb", "9e", 0.2463, 0, 0.5], ["Sb", "6c", 0, 0, 0.2431]], "relaxed_in": "r²SCAN", "starting_structure": "a calculated one from the Open Quantum Materials Database"}, "values": {"mean_charges_e": {"Ti": 0.99, "Nb": -0.02, "Sb": -1.45}, "mean_basin_volumes_Å3": {"Ti": 11.9, "Nb": 19.0, "Sb": 25.7}}, "ground_state": {"method": "r²SCAN", "program": "our DFT code", "energy_above_hull_meV_per_atom": 5, "magnetic_order": "none"}, "run_times": {"this_property": ["Our DFT code, r²SCAN single point with Bader charges (8 atoms, 686 k-points): 53 s on 4 vCPUs (AMD EPYC)."]}}